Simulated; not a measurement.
{"property": "core-level binding energies and their shifts (XPS)", "surface": "α-cristobalite SiO₂(101) with 4.9 OCH₃ per nm²", "species": "aniline (aniline), after a reaction on the surface. It is split into C7H9N (with CH3 from the slab, with no bond to the surface) and H (bonded to the surface's O). Within the adsorbate 1 N–H bond opened. Within the slab 1 C–O bond opened.", "structure_from": "r²SCAN+rVV10 in our DFT code relaxed it, after a search with a learned potential. That search was for the whole adsorbate and met this product on the way, so other products may lie lower, and the barrier to it wasn't calculated. In that functional it lies at -1.03 eV from the clean slab and the free adsorbate.", "series": ["Core levels of the products of the adsorption of aniline on α-cristobalite SiO₂(101), changing how the surface is ended"], "slab": "The slab was cut from the bulk crystal, with two sheets of tetrahedra. Its lowest layers are held at the bulk's places, and their cut bonds are capped with H. Its top was annealed with the learned potential PET-MAD-S 1.6, and r²SCAN+rVV10 then chose among several forms. Here its cell has 64 O, 32 Si, 39 H, 14 C and N in all, on 1.63 nm², which makes 0.61 of the added species per nm².", "definition": "A binding energy is the energy that takes one electron out of that atom's core shell, with the other electrons relaxed and the nuclei held, as in the main line of an X-ray photoelectron spectrum (XPS). It counts from the clean face's vacuum level, with the substrate's own lines held where they are on the clean face, as spectra are aligned in practice. A measured spectrum counts from the sample's Fermi level, and so lies several eV lower, so it's the distances between the lines here, the substrate's included, that compare with one. A shift is this line less the other, so that a positive one is a higher binding energy. Its initial-state part is the change in the depth of the shell's Kohn–Sham level without a hole, and its final-state part is the rest, which is negative where the hole is better screened. Satellites, multiplets and vibrations are left out.", "method": "Plane-wave PAW DFT in VASP 6.6.1, in r²SCAN, HSE06 and PBEsol, all on that one structure, with a cutoff of 450 eV, real-space projectors, Gaussian smearing of 0.05 eV, the Γ point, and the Coulomb kernel cut off across the vacuum. The PAW files are O, Si_GW, H, C and N_GW. Each energy is the difference of two self-consistent total energies, with and without the hole (ΔSCF). The hole is spherical and has no spin, and the rest of the core is frozen. The runs have no spin. The electron leaves the slab. Our own classical correction turns the thin slab, with a hole in every cell, into a thick solid with one hole. It treats the hole as a charge in a layered dielectric (after Komsa and Pasquarello, Phys. Rev. Lett. 110, 095505, 2013), whose permittivity is the slab's own answer to a field in r²SCAN. With a hole the bands' fillings are held, with few or no empty bands, so VASP's warnings of too few bands and of their order are expected. The energy is minimised until a step gains under 3 meV, or for at most 16 steps (twice, if those still gain over 30), in PBEsol from the ground state's orbitals, and then in each other functional from the last one's. That aims at the state which grows out of the ground state, though where the hole pulls an empty level down, electrons can drift into it. Charges are Bader's, from critic2, and count the hole's own. They're only a rough guide to a shift, since a hole makes its atom's basin swell, and the border between two atoms of one element moves easily. So a species' gain of Bader electrons overstates what the hole draws from the slab, most of all where its atom is bonded to the surface. A bond here is a distance within about 0.4 Å of the sum of two covalent radii.", "scale": "The calculation gives only differences, so each functional is made to match one measured line of each element, which no shift depends on: N 1s at 405.52 eV in NH3 gas (as given by Jana and Herbert, 2023); C 1s at 290.84 eV in CH4 gas (as given by Wang and Chong, 2025); O 1s at 539.9 eV in H2O gas (as given by Ozaki et al., 2016); Si 2p3/2 at 107.1 eV in SiH4 gas (our estimate from the 107.3 eV that Ozaki et al., 2016 give for Si 2p, which we take for the doublet's centre).", "known_errors": "Our lab check was on OH, water and small molecules on oxides, half of them on TiO₂. r²SCAN missed 14 measured shifts between two lines of one element in one sample by 0.30 eV on average, or 11% of their mean size (HSE06 by 0.31 eV and PBEsol by 0.29 eV), and by 1.1 at most, and had the right sign in 14 of the 14 of 0.2 eV or more. It missed 4 distances between lines of unlike elements by 0.34 eV on average, or 0.16% (HSE06 by 0.26 eV and PBEsol by 0.53 eV), and by 0.5 at most. That met our own marks. It had no case like this one, with such a species on this sort of substrate, so these values' errors may be larger. On the molecules by which we chose the PAW files, r²SCAN's shifts differed on average from those of all-electron PySCF, whose whole core relaxes, by 0.04 eV for N (1%; 8 molecules; 0.02 eV in the final-state part alone), 0.05 eV for C (1%; 10 molecules; 0.03 eV in the final-state part alone), 0.03 eV for O (2%; 8 molecules; 0.05 eV in the final-state part alone) and 0.18 eV for Si (7%; 6 molecules; 0.11 eV in the final-state part alone). In tests on a few insulators and semiconductors, a line moved by 0.03 eV on average and 0.16 at most with the holes twice as far apart, at the same coverage (21 holes, in PBEsol); by 0.03 eV on average and 0.10 at most with a thicker slab (9 holes, in PBEsol); by 0.01 eV on average and 0.08 at most with a finer k-mesh (15 holes, in PBEsol); by 0.03 eV on average and 0.13 at most with a cutoff of 600 eV and exact projectors (9 holes, in r²SCAN). Between our thin slabs of one compound, the distance of the substrate's own lines from each other varies by up to about 0.4 eV (0.7 in SrTiO₃). No shift of a surface species from a free molecule was checked against measurements, and such a one also has the error of the face's vacuum level. The lines are for this coverage, and include the field of the species in the other cells. In three PBEsol tests outside metals, a quarter of the coverage moved a line by 0.14 to 0.37 eV, or 14 to 27% of the species' change to the vacuum level. A line also depends on its structure: bonds 0.02 Å shorter moved one molecule's Hf 4f by 0.22 eV.", "substrate": {"about": "Its own lines are of a hole on one atom near the clean slab's middle, which is only 5 Å under its outermost atoms, moved by their initial-state shifts to the mean of that element's atoms there.", "binding_energy_eV": {"Si 2p3/2": {"r²SCAN": 107.61, "HSE06": 107.63, "PBEsol": 107.39}, "O 1s": {"r²SCAN": 536.85, "HSE06": 536.8, "PBEsol": 536.86}}, "electronic_permittivity_in_the_slab's_middle_in_r²SCAN": 2.2, "change_of_the_vacuum_level_from_the_clean_face's_in_r²SCAN_eV": 0.15}, "lines": [{"line": "N 1s", "atom": "N1", "which_is": "N in C6H6N, bonded to H and C, and to C of the surface", "atoms_like_it_with_itself": 1, "bond_lengths_ang": {"H": [1.02], "C": [1.4], "surface C": [1.46]}, "hydrogen_bonds": ["accepted from O, 1.75 Å from the H", "donated to O, 1.98 Å from the H"], "height_over_the_clean_face's_outermost_heavy_atom_ang": 0.5, "binding_energy_eV": {"r²SCAN": 403.97, "HSE06": 403.99, "PBEsol": 404.05}, "shifts": [{"from": "free aniline's N bonded to 2 H and C", "eV": {"r²SCAN": -1.31, "HSE06": -1.29, "PBEsol": -1.26}, "initial-state_part_in_r²SCAN_eV": -0.08, "final-state_part_in_r²SCAN_eV": -1.23}], "in_r²SCAN": {"bader_charge_without_and_with_the_hole_e": [-1.25, -1.24], "species'_gain_of_bader_electrons_with_the_hole": 0.37, "correction_for_the_hole's_images_already_included_eV": 2.28}}, {"line": "C 1s", "atom": "C2", "which_is": "C in C6H6N, bonded to 2 C and N", "atoms_like_it_with_itself": 1, "bond_lengths_ang": {"C": [1.4, 1.4], "N": [1.4]}, "height_over_the_clean_face's_outermost_heavy_atom_ang": 1.8, "binding_energy_eV": {"r²SCAN": 290.31, "HSE06": 290.4, "PBEsol": 290.36}, "shifts": [{"from": "free aniline's C bonded to N and 2 C", "eV": {"r²SCAN": -1.02, "HSE06": -1.01, "PBEsol": -1.05}, "initial-state_part_in_r²SCAN_eV": -0.25, "final-state_part_in_r²SCAN_eV": -0.77}], "in_r²SCAN": {"bader_charge_without_and_with_the_hole_e": [0.43, -0.84], "species'_gain_of_bader_electrons_with_the_hole": 0.17, "correction_for_the_hole's_images_already_included_eV": 2.4}}, {"line": "C 1s", "atom": "C3", "which_is": "C in C6H6N, bonded to H and 2 C", "atoms_like_it_with_itself": 5, "bond_lengths_ang": {"H": [1.08], "C": [1.39, 1.4]}, "height_over_the_clean_face's_outermost_heavy_atom_ang": 2.9, "binding_energy_eV": {"r²SCAN": 289.08, "HSE06": 289.14, "PBEsol": 289.14}, "shifts": [{"from": "free aniline's C bonded to H and 2 C (the mean of 2 such atoms, at 289.86 eV in r²SCAN)", "eV": {"r²SCAN": -0.78, "HSE06": -0.78, "PBEsol": -0.82}, "initial-state_part_in_r²SCAN_eV": -0.09, "final-state_part_in_r²SCAN_eV": -0.69}], "in_r²SCAN": {"bader_charge_without_and_with_the_hole_e": [-0.2, -1.26], "species'_gain_of_bader_electrons_with_the_hole": 0.13, "range_of_the_like_atoms'_initial-state_shifts_from_this_one_eV": [-0.1, 0.12], "correction_for_the_hole's_images_already_included_eV": 2.41}}, {"line": "C 1s", "atom": "C4", "which_is": "surface C bonded to 3 H, and to N of the species", "atoms_like_it_with_itself": 1, "bond_lengths_ang": {"H": [1.09, 1.09, 1.1], "species N": [1.46]}, "height_over_the_clean_face's_outermost_heavy_atom_ang": 0.5, "binding_energy_eV": {"r²SCAN": 290.43, "HSE06": 290.43, "PBEsol": 290.38}, "in_r²SCAN": {"bader_charge_without_and_with_the_hole_e": [0.37, -0.75], "correction_for_the_hole's_images_already_included_eV": 2.25}}, {"line": "O 1s", "atom": "O5", "which_is": "surface O bonded to H and Si", "atoms_like_it_with_itself": 1, "bond_lengths_ang": {"H": [1.0], "Si": [1.6]}, "hydrogen_bonds": ["donated to N, 1.75 Å from the H"], "height_over_the_clean_face's_outermost_heavy_atom_ang": -0.8, "binding_energy_eV": {"r²SCAN": 536.31, "HSE06": 536.27, "PBEsol": 536.3}, "shifts": [{"from": "the substrate's own line", "eV": {"r²SCAN": -0.54, "HSE06": -0.53, "PBEsol": -0.56}, "initial-state_part_in_r²SCAN_eV": -0.67, "final-state_part_in_r²SCAN_eV": 0.13}], "in_r²SCAN": {"bader_charge_without_and_with_the_hole_e": [-1.52, -0.87], "correction_for_the_hole's_images_already_included_eV": 2.13}}], "agreement_of_the_functionals": {"shifts_whose_sign_they_agree_on": 4, "shifts_whose_sign_they_disagree_on": 0, "their_mean_span": "0.04 eV, or 4% of the shifts' mean size"}, "clean_face's_top_atoms'_binding_energies_in_r²SCAN_eV": ["C bonded to 3 H and O, 0.0 Å deep: 291.12", "O bonded to C and Si, 0.8 Å deep: 537.05", "O bonded to 2 Si, 2.3 Å deep: 537.03", "O bonded to C and Si, 1.3 Å deep: 537.11", "O bonded to 2 Si, 2.7 Å deep: 536.99"], "structure": {"about": "In Å, with z along the outward normal. The atoms with lines are numbered, and the rest of the species and the slab's nearest atoms follow.", "cell_ang": [[12.857, 0.0, 0.0], [-2.052, 12.692, 0.0], [0.0, 0.0, 25.0]], "atoms": ["N1 0.00 0.00 0.00", "C2 -0.41 -0.44 1.27", "C3 -0.60 0.43 2.34", "C4 0.86 1.17 -0.08", "O5 -2.16 1.02 -1.33", "C -1.05 -0.05 3.56", "C -1.32 -1.40 3.73", "C -1.12 -2.28 2.67", "C -0.66 -1.81 1.45", "H 0.38 -0.77 -0.54", "H -0.40 1.49 2.22", "H -1.20 0.64 4.38", "H -1.67 -1.77 4.69", "H -1.31 -3.34 2.79", "H -0.50 -2.48 0.62", "H -1.42 0.56 -0.86", "H 1.26 1.24 -1.10", "H 0.30 2.09 0.10", "H 1.69 1.12 0.63", "Si -1.88 1.59 -2.81", "O 1.59 -2.11 -1.35", "H -2.86 -2.79 0.10", "O -3.17 2.45 -3.26", "H -4.17 -0.56 -0.70", "O -0.57 2.55 -2.80", "O -1.67 0.42 -3.92", "O 0.58 -0.70 -3.25", "H 2.22 -2.76 0.48", "H -2.25 -4.36 -0.48", "C -2.78 -3.45 -0.77", "Si 1.88 -1.57 -2.86", "O -2.07 -2.75 -1.79", "C 2.58 -2.76 -0.55", "H -4.68 2.55 -0.92", "H 3.86 1.79 -0.78", "H 3.36 3.18 0.21", "C -5.25 -0.36 -0.68", "H 3.53 -2.23 -0.59", "O -5.62 0.42 -1.82"]}, "run_times": ["the ground state of a slab in VASP, in PBEsol and then r²SCAN and then HSE06, with its answer to a field (150 atoms): 1,816 s on 16 vCPUs (Intel Xeon).", "a core hole of a slab in VASP, in PBEsol and then r²SCAN and then HSE06, 5 runs (150 atoms): 744 to 1,353 s each on 16 vCPUs (AMD EPYC, Intel Xeon)."]}